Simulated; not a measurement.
{"formula": "La2(CN2)NBr", "space_group": "Cmmm", "property": "Bader charges", "method": {"name": "r²SCAN, with Bader's analysis of the density", "program": "our DFT code", "known_error": "In our tests on over 100 crystals, our DFT code's and VASP's mean charges of an element differed by 0.01 e in the median, and by about 0.3 e at most, in perchlorates, where our DFT code's match a calculation with all the electrons."}, "notes": ["Sites are numbered by element in the order of the structure's list, and are given only where an element's atoms differ by 0.05 e or more.", "A Bader charge is not an oxidation state: in a salt it's usually smaller, and in an alloy it also counts how the atoms share the space.", "Our own script averages the atoms' charges, and gives any maximum of the density on a bond between two like atoms of a non-metal or metalloid to those atoms.", "The remaining notes are on the crystal's structure and ground state.", "The gap in r²SCAN is typically 20 to 30% too narrow, by our tests."], "structure": {"cell": {"a": 9.714, "b": 13.653, "c": 3.97}, "sites": [["La", "4g", 0.2165, 0, 0], ["La", "4j", 0, 0.3634, 0.5], ["C", "4e", 0.25, 0.25, 0], ["N", "4h", 0.3463, 0, 0.5], ["N", "8p", 0.1739, 0.3219, 0], ["Br", "4j", 0, 0.1258, 0.5]], "relaxed_in": "r²SCAN", "starting_structure": "a calculated one, made by putting other elements into a structure from the Materials Project or the Crystallography Open Database and relaxing it with the learned potential PET-OMat"}, "values": {"mean_charges_e": {"La": 1.97, "C": 1.76, "N": -1.65, "Br": -0.76}, "charges_of_unlike_sites_e": {"La1": 1.95, "La2": 2.0, "N1": -1.68, "N2": -1.63}, "mean_basin_volumes_Å3": {"La": 20.5, "C": 6.7, "N": 16.8, "Br": 33.6}}, "ground_state": {"method": "r²SCAN", "program": "our DFT code", "energy_above_hull_meV_per_atom": 0, "magnetic_order": "none"}, "run_times": {"this_property": ["Our DFT code, r²SCAN single point with Bader charges (14 atoms, 144 k-points): 40 s on 4 vCPUs (Intel Xeon)."]}}